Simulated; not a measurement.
{"formula": "LiAl3", "space_group": "Pm-3m", "property": "relaxed structure and ground state", "method": {"name": "vdW-DF2", "program": "VASP 6.6.1", "in_general": "The crystal is relaxed with density functional theory in VASP, a plane-wave PAW code, using vdW-DF2, a nonlocal van der Waals functional, with spin. DFT starts from a learned potential's guess (PET-MAD or PET-OMat) where that lies near the starting structure, and from the starting structure too where the guess goes far. A few collinear magnetic orders are tried wherever a moment survives, and the relaxation keeps the starting symmetry unless such an order lowers it. All this is at 0 K, for perfectly ordered crystals, without zero-point energy, spin–orbit coupling or a Hubbard U. VASP gives the energies, forces and stresses, and our own optimiser moves the atoms and the cell, with the stress corrected for the finite cutoff."}, "structure": {"cell": {"a": 4.066}, "sites": [["Li", "1a", 0, 0, 0], ["Al", "3c", 0, 0.5, 0.5]], "relaxed_in": "vdW-DF2", "starting_structure": "a calculated one from the Materials Project", "before_relaxation": {"space_group": "Pm-3m", "cell": {"a": 3.996}, "sites": [["Li", "1a", 0, 0, 0], ["Al", "3c", 0, 0.5, 0.5]]}}, "values": {"volume_Å3_per_atom": 16.8, "density_g_per_cm3": 2.17, "formation_energy_eV_per_atom": -0.155, "band_gap_eV": 0.0, "magnetic_order": "none"}, "notes_on_the_results": {"notes": ["Relaxed LiAl₃: space group Pm-3m, 4 atoms in the primitive cell, 16.80 Å³ per atom, 2.17 g/cm³", "Neighbours: Li has 12 Al at 2.87 Å [cuboctahedron]. Al has 4 Li at 2.87 Å and 8 Al at 2.87 Å [cuboctahedron].", "Formation energy: −0.155 eV per atom, from bcc Li (space group Im-3m) and fcc Al (space group Fm-3m).", "Magnetism: no moments survive from a start with parallel spins.", "Band gap (vdW-DF2): none, so it is a metal. The density of states at the Fermi level, averaged over about 0.1 eV, is 0.31 per eV per atom."]}, "run_times": {"this_calculation": ["VASP, vdW-DF2 single point (4 atoms, 5×5×5 k-mesh, spin-polarised, light settings): 13 s on 16 vCPUs (AMD EPYC).", "The learned potential PET-OMat, finite-difference Hessian to precondition DFT's relaxation, 2 runs (4 atoms): 8 to 13 s each on 4 vCPUs (AMD EPYC).", "VASP, vdW-DF2 relaxation, 2 runs (4 atoms, 3 steps): 18 s (7×7×7 k-mesh) and 35 s (13×13×13 k-mesh) on 16 vCPUs (AMD EPYC).", "VASP, vdW-DF2 single point with band energies (4 atoms, 686 k-points, bands at 78 k-points): 15 s on 16 vCPUs (AMD EPYC).", "Together these used 23 vCPU-minutes."]}}